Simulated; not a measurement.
{"formula": "SrIrSi2", "space_group": "Cmcm", "property": "orbital make-up of the electronic states", "method": {"name": "r²SCAN, with Löwdin's projections of the states", "program": "our DFT code", "known_error": "In our tests on 61 crystals, our DFT code and VASP agreed within 0.05 eV on a centre and 1 point on a share nine times in ten, but another choice of orbitals often changes a share by 10 to 60% of itself, and typically moves a centre by 0.1 eV, or by 0.3 for an early metal's d and 0.7 for a metal's p."}, "notes": ["Our DFT code projects the states on free atoms' orbitals, made orthogonal by Löwdin's method, and our own script averages over energy, so counts and shares are approximate.", "A shell's centre is the mean energy of the middle 80% of its filled states, over all its element's atoms, and its marks are the means around their 10% and 90% points. Its count includes its share of the bonds, so a formally empty shell has one too.", "Energies are from the Fermi level, and states are counted down to −12 eV, or −17 for Si 3p. A shell may have gaps between its marks, so its centre is a mean and needn't be a level. Weight in a distant band can pull a mark far out, and the centre too.", "Densities of states are of both spins, and are converged to about 5%, except beside narrow peaks and in dips. Those at the Fermi level are averaged over about 0.1 eV, so beside a steep edge they take in its tail.", "The rest of the states lies in shells that aren't named, such as most elements' outer s, or in no orbital, as between the atoms. Most metals' empty p shells aren't projected on, so their neighbours' counts and shares take in part of that weight.", "The empty d shell of Sr is projected on for the shares, and not for the counts.", "The d shell of Sr is wide enough to take in part of the neighbours' states, so its weight at the Fermi level can be too high.", "These states are calculated without spin–orbit coupling, which would split Ir 5d."], "structure": {"cell": {"a": 4.487, "b": 17.264, "c": 4.058}, "sites": [["Sr", "4c", 0, 0.1048, 0.25], ["Ir", "4c", 0, 0.32, 0.25], ["Si", "4c", 0, 0.4592, 0.25], ["Si", "4c", 0, 0.7528, 0.25]], "relaxed_in": "r²SCAN", "starting_structure": "a calculated one from the Alexandria database"}, "values": {"filled_shells": {"Ir 5d": {"electrons_per_atom": 8.3, "centre_eV": -3.16, "lower_mark_eV": -5.5, "upper_mark_eV": -1.3}, "Si 3p": {"electrons_per_atom": 3.0, "centre_eV": -3.4, "lower_mark_eV": -6.9, "upper_mark_eV": -0.7}}, "states_at_the_fermi_level_per_eV_per_atom": 0.41, "mean_states_per_eV_per_atom_in_ranges_from_the_fermi_level": {"−1.5 to 0 eV": 0.49, "−0.3 to 0 eV": 0.43, "0 to 0.3 eV": 0.41, "0 to 1.5 eV": 0.39}, "shares_at_the_fermi_level_percent": {"Si 3p": 39, "Ir 5d": 26, "Sr 4d": 21, "the rest": 14}, "states_at_the_fermi_level_per_eV_per_atom_of_its_element": {"Sr 4d": 0.34, "Ir 5d": 0.42, "Si 3p": 0.32}}, "ground_state": {"method": "r²SCAN", "program": "our DFT code", "energy_above_hull_meV_per_atom": 29, "magnetic_order": "none"}, "notes_on_the_results": {"notes": ["Within 1.5 eV of the Fermi level the density of states, per eV and atom and averaged over about 0.1 eV, is highest (0.63) at the lower end of that range. Within 1.5 eV of the Fermi level it is lowest (0.30) at the upper end of that range.", "The remaining notes are on the crystal's structure and ground state.", "Another structure of this formula, one built by analogy with a form of BaIrSi₂, in space group C222_1, lies 26 meV per atom below the crystal."]}, "run_times": {"this_property": ["Our DFT code, r²SCAN single point with density of states, 2 runs (8 atoms, 576 k-points, 3,600-point k-mesh for the density of states): 22 to 23 s each on 16 vCPUs (AMD EPYC).", "Of these, the runs added for the analysis of the shells (methods run: r²SCAN) used 6.1 vCPU-minutes.", "Of these, the runs added for the analysis of the Fermi level (methods run: r²SCAN) used 5.9 vCPU-minutes.", "A calculation may also rest on runs that weren't added for it."]}}